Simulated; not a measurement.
{"formula": "FeP4", "space_group": "P2_1/c", "property": "relaxed structure and ground state", "method": {"name": "r²SCAN0", "program": "dft", "in_general": "The crystal is relaxed with density functional theory in a plane-wave PAW code, using r²SCAN0, a hybrid of r²SCAN with a quarter of exact exchange, with spin. DFT starts from a learned potential's guess (PET-MAD or PET-OMat) where that lies near the starting structure, and from the starting structure too where the guess goes far. A few collinear magnetic orders are tried wherever a moment survives, and the relaxation keeps the starting symmetry unless such an order lowers it. All this is at 0 K, for perfectly ordered crystals, without zero-point energy, spin–orbit coupling, a Hubbard U or long-range dispersion forces. Here r²SCAN relaxes each crystal first and searches its magnetic orders. r²SCAN0 then relaxes it again on a coarser k-mesh, and its energy is corrected to the usual mesh by the change that r²SCAN shows between the two. In HSE06, where we tested it, that leaves an error of about 2 meV per atom in an insulator, and up to 20 in a metal. Where both functionals give a crystal no moments and a gap of over 0.15 eV, and r²SCAN shows that the coarser mesh displaces its structure, that is corrected in the same way.", "caveats": ["Here k is in the reciprocal axes of the conventional cell. r²SCAN0 is meant for wide gaps. In our tests, those that it put under 5 eV were 0.8 eV too wide on average.", "If this gap lies between the filled and the empty d levels of Fe, a hybrid may overstate it, since in pyrite HSE06 sets such levels over 1 eV farther apart than GW does (Zhang and Jiang, 2021, Front. Chem. 9, 747972)."]}, "structure": {"cell": {"a": 4.617, "b": 13.583, "c": 6.976, "beta": 101.57}, "sites": [["Fe", "2a", 0, 0, 0], ["Fe", "4e", 0.1418, 0.169, 0.3804], ["P", "4e", 0.0759, 0.7256, 0.8643], ["P", "4e", 0.1995, 0.553, 0.2506], ["P", "4e", 0.2649, 0.6139, 0.6972], ["P", "4e", 0.3489, 0.1072, 0.1463], ["P", "4e", 0.3708, 0.0554, 0.5713], ["P", "4e", 0.4948, 0.2183, 0.968]], "relaxed_in": "r²SCAN0", "starting_structure": "a calculated one from the Materials Project", "before_relaxation": {"space_group": "P2_1/c", "cell": {"a": 4.608, "b": 13.618, "c": 6.985, "beta": 101.53}, "sites": [["Fe", "2a", 0, 0, 0], ["Fe", "4e", 0.1422, 0.1695, 0.3813], ["P", "4e", 0.0733, 0.7249, 0.8643], ["P", "4e", 0.1967, 0.5535, 0.2505], ["P", "4e", 0.264, 0.613, 0.6954], ["P", "4e", 0.3458, 0.1073, 0.1465], ["P", "4e", 0.3687, 0.0559, 0.5707], ["P", "4e", 0.4926, 0.2193, 0.9687]]}}, "values": {"volume_Å3_per_atom": 14.29, "density_g_per_cm3": 4.18, "formation_energy_eV_per_atom": -0.22, "band_gap_eV": 2.83, "least_direct_gap_eV": 2.85, "magnetic_order": "none"}, "notes_on_the_results": {"notes": ["Relaxed FeP₄: space group P2_1/c, 30 atoms in the primitive cell, 14.29 Å³ per atom, 4.18 g/cm³", "Neighbours: Fe1 and Fe2 have 6 P at 2.17 to 2.34 Å [FeP₆ octahedron, angles 79 to 101°]. P1, P2 and P4 have 2 P at 2.15 to 2.22 Å and 2 Fe at 2.22 to 2.34 Å. P3, P5 and P6 have 3 P at 2.15 to 2.27 Å and 1 Fe at 2.17 to 2.26 Å. The shortest Fe–Fe distance is 3.47 Å.", "Formation energy: −0.220 eV per atom, from ferromagnetic bcc Fe (space group Im-3m) and black P (space group Cmce; measured enthalpies usually start from red P or else from white P, which lies higher).", "Magnetism: no moments. No lower state with moments came from a search in r²SCAN, or from a start with high spins in r²SCAN0.", "r²SCAN had relaxed the crystal to 14.38 Å³ per atom.", "Band gap (r²SCAN0): 2.83 eV, indirect, from the zone-boundary point k = (0.5, 0, 0) to the zone-boundary point k = (0, 0.5, 0). The least direct gap is 2.85 eV, at the zone-boundary point k = (0.5, 0, 0). If this gap lies between the filled and the empty d levels of Fe, a hybrid may overstate it, since in pyrite HSE06 sets such levels over 1 eV farther apart than GW does (Zhang and Jiang, 2021, Front. Chem. 9, 747972). On this structure r²SCAN's gap is 1.21 eV, from a point near k = (0.2, 0, −0.41) to a point near k = (0.24, 0, −0.3), and its least direct gap is 1.23 eV. Here k is in the reciprocal axes of the conventional cell. r²SCAN0 is meant for wide gaps. In our tests, those that it put under 5 eV were 0.8 eV too wide on average."]}, "run_times": {"this_calculation": ["The learned potential PET-OMat, first guess at the structure, which DFT may not use (30 atoms): 12 s on 4 vCPUs (AMD EPYC).", "r²SCAN single point, 3 runs (30 atoms): from 9 s (108 k-points) to 30 s (96 k-points) on 16 vCPUs, summing to 49 s.", "r²SCAN single point (30 atoms, 12 k-points): 7 s on 4 vCPUs (AMD EPYC).", "r²SCAN relaxation (30 atoms, 20 k-points, 6 steps): 10 s on 16 vCPUs (AMD EPYC).", "r²SCAN0 single point, 2 runs (30 atoms, 12 k-points): 46 s and 1.9 min (spin-polarised) on 16 vCPUs (Intel Xeon).", "r²SCAN0 single point (30 atoms, 12 k-points, spin-polarised): 10 min on 16 vCPUs (Intel Xeon).", "r²SCAN0 relaxation (30 atoms, 12 k-points, 5 steps): 1.8 min on 16 vCPUs (Intel Xeon).", "r²SCAN single point with band energies, 3 runs (30 atoms, 20 k-points): from 8 s (bands at 28 k-points) to 36 s (bands at 85 k-points) on 16 vCPUs, summing to 65 s.", "r²SCAN0 single point with band energies (30 atoms, 36 k-points, bands at 6 k-points): 34 s on 32 vCPUs (AMD EPYC).", "Together these used 4.8 vCPU-hours."]}}